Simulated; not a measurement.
{"formula": "NbWPd6", "space_group": "Pmm2", "property": "optical response and colour of a metal", "method": {"name": "r²SCAN", "program": "dft", "known_error": "In our tests on 21 metals, its reflectance near 633 nm missed the measured one by 4 percentage points in the median, but by 19 to 28 in copper, TiN and AuAl₂, and in an earlier test by 38 in VN."}, "notes": ["The spectrum is that of independent particles, without local fields or spin–orbit coupling. The free electrons' damping isn't calculated, but taken as 0.1 eV. The transitions between bands are smeared by 0.1 eV, and their lifetimes, which would smooth peaks and dips, are left out.", "A reflectance is a flat surface's at normal incidence, and the colour is that of its mirror reflection in daylight. They and ε are means over polarisations. The film is free-standing and has that mean ε, and the sunlight is AM1.5G. The sphere is far smaller than the wavelength, and a value for a range is a mean over photon energy. The dip is the lowest clear local minimum from 390 to 750 nm, and its place is only rough.", "The lowest plasmon is taken as the first energy at which ε₁ rises through zero with an ε₂ under 2, or under 5 if that zero is sharp. The strongest peak of energy loss can lie far higher. Over 8 eV ε₁ often grazes zero, so the plasmon can be many eV wide, and another zero could have counted. Its energy hasn't been tested against measurement."], "values": {"unscreened_plasma_energy_of_free_electrons_eV": 3.72, "least_unscreened_plasma_energy_over_polarisations_eV": 2.76, "polarisation_of_plasmon_and_onset": "along b", "lowest_plasmon_eV": 9.39, "interband_onset_eV": null, "reflectance_percent": {"450 nm": 59, "550 nm": 59, "633 nm": 57, "650 nm": 58}, "permittivity_at_633_nm": {"ε1": 8.5, "ε2": 31}, "dip_in_reflectance": {"wavelength_nm": 620, "reflectance_percent": 57}, "interband_ε2": {"0.5 eV": 42, "0.75 eV": 30, "1 eV": 25, "1.25 eV": 31, "1.5 eV": 38, "2 eV": 31, "3 eV": 30, "5 eV": 7.8}, "colour_CIELAB": {"L*": 81, "a*": 0, "b*": -1, "C*": 1}, "sunlight_absorbed_by_an_opaque_piece_percent": 40, "daylight_through_a_10_nm_film_percent": 13, "width_of_hyperbolic_range_eV": 0.0, "absorption_of_a_small_sphere_in_water_um2_per_um3": {"400 to 700 nm": 8.0, "700 to 1350 nm": 2.9}, "mean_interband_ε2_from_800_to_2500_nm": 31}, "structure": {"cell": {"a": 4.563, "b": 5.448, "c": 4.839}, "sites": [["Nb", "1a", 0, 0, 0], ["W", "1d", 0.5, 0.5, 0.3129], ["Pd", "1b", 0, 0.5, 0.0077], ["Pd", "1c", 0.5, 0, 0.3152], ["Pd", "2g", 0, 0.2531, 0.4947], ["Pd", "2h", 0.5, 0.2529, 0.8192]], "relaxed_in": "r²SCAN", "starting_structure": "a calculated one from the Open Quantum Materials Database"}, "ground_state": {"method": "r²SCAN", "program": "dft", "energy_above_hull_meV_per_atom": 61, "magnetic_order": "none"}, "notes_on_the_results": {"notes": ["The free electrons' plasma energy is 3.72 eV (3.1 along a, 4.9 along b and 2.8 along c). The plasmon is given for light polarised along b, where the crystal conducts best. That polarisation's ε₁ first rises through zero at 0.97 eV, but with an ε₂ of 37 that is too damped to count as a plasmon. The lowest zero that is sharp, or has little loss, is the plasmon at 9.39 eV.", "Up to 8 eV, the mean ε₂ of the transitions between bands has a local peak of 41 at 1.6 eV. For light polarised along b, the ε₂ of the transitions between bands is already over 1 at 0.3 eV, the lowest energy that is looked at, so no onset is given. A clear window, in which it stays under 1 just above the plasmon, is looked for only where the plasmon lies under 5 eV.", "At 633 nm, depending on the polarisation, it reflects 59% along a, 56% along b and 57% along c, a contrast of 3 points.", "The absorption of a small sphere of it in water has no strong, clear peak between 0.5 and 5 eV, but rises to 59 μm² per μm³ by 5 eV. The sphere's plasmon needs ε₁ near −3.5 and a small ε₂.", "From 0.59 eV to 0.96 eV, ε₁ is negative for one polarisation and positive for another, and that is the widest of several such stretches. But to count as hyperbolic it has to be larger in size than ε₂ in both, and no such range is 0.05 eV wide. Within that stretch it comes nearest at 0.69 eV, where ε is 2.2 + 32i along a, −23 + 48i along b and 11 + 24i along c."]}, "run_times": {"this_property": ["r²SCAN single point with independent-particle optics (8 atoms, 504 k-points, 252-point k-mesh for the optics, 148 bands, k·p interpolation between the k-points): 2.0 min on 4 vCPUs (AMD EPYC)."]}}